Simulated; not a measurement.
{"formula": "HgCd7Te8", "space_group": "F-43m", "property": "quasiparticle band gap", "method": {"name": "G₀W₀ from r²SCAN, without phonons or spin–orbit coupling, but for the values that name the coupling", "program": "dft", "known_error": "In our tests on 16 semiconductors with heavy atoms, none an oxide, G₀W₀ from r²SCAN missed the measured band gap by 0.2 eV on average without spin–orbit coupling, and by 0.13 with it."}, "notes": ["Whether the gap is direct is left open, since the calculated cell is nearly 8 copies of a smaller one, whose bands it folds together.", "For the gap with spin–orbit coupling, each band edge is moved as the coupling moves it in r²SCAN.", "The DFT code gives the quasiparticle levels, and our own scripts extrapolate them in plane waves and k-points and interpolate them onto a denser mesh of k-points."], "caution": "The crystal's structure or ground state is in some doubt; see the notes after the results.", "structure": {"cell": {"a": 13.037}, "sites": [["Hg", "4a", 0, 0, 0], ["Cd", "4b", 0.5, 0.5, 0.5], ["Cd", "24g", 0.0003, 0.25, 0.25], ["Te", "16e", 0.375, 0.375, 0.375], ["Te", "16e", 0.8747, 0.8747, 0.8747]], "relaxed_in": "r²SCAN+rVV10", "starting_structure": "an ordered model of a disordered alloy, made by putting other elements into a structure from the Materials Project or the Crystallography Open Database and relaxing it with the learned potential PET-OMat"}, "values": {"band_gap_eV": 1.45, "gap_type": null, "least_direct_gap_eV": null, "numerical_error_eV": 0.08, "quasiparticle_weight_at_valence_top": 0.76, "quasiparticle_weight_at_conduction_bottom": 0.78, "gap_between_the_same_states_in_r²SCAN_eV": 0.9, "gap_between_the_same_states_with_bare_exchange_eV": 6.0, "band_gap_with_spin_orbit_eV": 1.19}, "ground_state": {"method": "r²SCAN+rVV10", "program": "dft", "energy_above_hull_meV_per_atom": 2, "band_gap_eV": 0.86, "band_gap_with_spin_orbit_eV": 0.61, "magnetic_order": "none"}, "notes_on_the_results": {"notes": ["G₀W₀ starts from r²SCAN without rVV10, whose gap on this structure is 0.90 eV.", "On 27 k-points, with the screening and the empty bands cut off at 100 eV, G₀W₀'s gap is an unconverged 1.34 eV. Extrapolating the mesh, from 16 and 27 points, changes that by +0.07 eV. Extrapolating the basis, by runs with harder PAW files and cutoffs of up to 260 eV on a coarser mesh, and by a remainder that is fitted to higher cutoffs in small cells, changes it by +0.04 eV. The numerical error is about ±0.08 eV, mostly from the k-mesh.", "The remaining notes are on the crystal's structure and ground state.", "The ground state's band edges weren't searched for again with spin–orbit coupling, so its gap with that may be too wide."]}, "run_times": {"this_property": ["G₀W₀@r²SCAN quasiparticle energies with their ground state, 3 runs (16 atoms): from 24 s (1 k-point, 2,810 bands, 165 eV screening cutoff) to 79 s (3×3×3 k-mesh, 1,402 bands, 100 eV screening cutoff) on 16 vCPUs (AMD EPYC), summing to 2.4 min.", "G₀W₀@r²SCAN quasiparticle energies with their ground state, 2 runs (16 atoms, 1 k-point): 18 s (1,402 bands, 100 eV screening cutoff) and 38 s (1,497 bands, 105 eV screening cutoff) on 4 vCPUs (AMD EPYC).", "G₀W₀@r²SCAN quasiparticle energies with their ground state (16 atoms, 1 k-point, 5,417 bands, 260 eV screening cutoff): 2.5 min on 60 vCPUs (Intel Xeon).", "r²SCAN+rVV10 single point with band energies (16 atoms, 4×4×4 k-mesh, bands at 4 k-points): 19 s on 4 vCPUs (Intel Xeon 6975P-C).", "r²SCAN single point, 2 runs (16 atoms): 5 s (16 k-points) and 16 s (4×4×4 k-mesh) on 4 vCPUs (AMD EPYC).", "r²SCAN single point with band energies (16 atoms, 4×4×4 k-mesh, bands at 20 k-points): 15 s on 16 vCPUs (AMD EPYC).", "r²SCAN single point with band energies (16 atoms, 4×4×4 k-mesh, bands at 2 k-points): 23 s on 4 vCPUs (AMD EPYC).", "r²SCAN+SOC single point with band energies (16 atoms, 3×3×3 k-mesh, with a search for the band edges over many further k-points): 24 s on 16 vCPUs (AMD EPYC).", "Together these used 3.5 vCPU-hours."]}}